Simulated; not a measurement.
{"material": "amorphous Ba₀.₇Mg₀.₃O₁ on 4H-SiC", "family": "amorphous insulators on GaN and silicon carbide", "design": {"channel": "4H-SiC", "host": "Ba", "guest": "Mg", "share": 0.3, "nitrogen": 0}, "what": "one periodic stack of amorphous Ba₀.₇Mg₀.₃O₁ and 4H-SiC(0001), with two interfaces", "formula": "Ba32Mg14C120H24O58Si120", "method": "Quenched from the melt with the learned potential PET-MAD, and partly relaxed in r²SCAN with the channel's inner planes held. The barriers use this stack's line-up, HSE06 edges for the channel, and dielectric-dependent PBE0 edges for the vibrating glass. The channel is two mirrored halves, whose backs are capped with hydrogen and face each other across a gap.", "check_against_measurements": {"summary": "Barriers for holes were compared with 18 photoemission values from three groups, mostly of simple oxides on GaN. A change of insulator within one group's values was 0.63 eV off, against 1.03 eV for predicting no change, but among the metal oxides alone it was hardly better than predicting no change. Barriers for electrons failed the same check (1.6 eV off, no better than no change), and oxynitrides, the interface's own dipole and the other properties are unchecked.", "properties": {"barrier for holes": {"bar": "missed, with an error in a change of 0.63 eV, where 0.5 was allowed and predicting no change gives 1.03", "least_change_taken_as_resolved": "0.65 eV"}}, "failed": {"barrier for electrons": "an error in a change of 1.63 eV, against a bar of 0.50 and 1.60 for predicting no change"}}, "known_limit": "Against 12 measured cases on GaN and SiC, ten of this method's conduction edges were within about 0.8 eV, as often high as low. MgO's was about 3 eV too low, and that of an oxide of Al and Ti 1.5 eV too high. So a change in the barrier for electrons between insulators was no better than predicting none.", "caveats": ["By our own rule, a cell is partly crystallised if its cations' strongest Bragg peak is over half a perfect crystal's. Glassy ones have 0.15 to 0.4 of it, and some lie between.", "The hybrid's gaps of these glasses can miss those of real films by about 2 eV either way. Silica's is 9.9 eV against a measured 8.9 (Afanas'ev and Stesmans, 2000), and MgO's barriers on GaN are 2.3 eV for holes and 0.1 for electrons, against a measured 1.2 and 2.8 (Supardan and colleagues, 2019)."], "quench_ps": 13.8, "partly_crystallised": false, "strongest_bragg_peak_of_the_cations": 0.29, "barriers_ev": {"electrons": -0.583, "holes": 1.646}, "r2scan_gap_at_one_k_point_ev": 1.158, "largest_force_left_ev_angstrom": 0.16, "structure_from_learned_potential": {"lattice_angstrom": [[9.228, 5.328, 0.0], [-9.228, 5.328, 0.0], [0.0, 0.0, 54.882]], "sites_fractional": [["Si", 0.9948, 0.5011, 0.4989], ["Si", 0.1671, 0.8348, 0.4996], ["Si", 0.9984, 0.9994, 0.4987], ["Si", 0.1644, 0.336, 0.4986], ["Si", 0.3316, 0.6662, 0.4997], ["Si", 0.332, 0.1683, 0.5], ["Si", 0.4966, 0.5016, 0.502], ["Si", 0.6665, 0.8344, 0.4891], ["Si", 0.4998, 0.0017, 0.5014], ["Si", 0.6681, 0.3382, 0.5009], ["Si", 0.8337, 0.6701, 0.5002], ["Si", 0.8297, 0.1669, 0.5019], ["C", 0.1665, 0.6677, 0.4879], ["C", 0.3345, 0.0018, 0.4885], ["C", 0.1643, 0.1674, 0.4879], ["C", 0.3332, 0.5016, 0.488], ["C", 0.498, 0.8344, 0.488], ["C", 0.4993, 0.3365, 0.4891], ["C", 0.6651, 0.6655, 0.4879], ["C", 0.8338, 0.0032, 0.4875], ["C", 0.6654, 0.168, 0.4891], ["C", 0.831, 0.5038, 0.4878], ["C", 0.9993, 0.8343, 0.4877], ["C", 0.9955, 0.3325, 0.4881], ["Si", 0.1663, 0.6664, 0.4537], ["Si", 0.334, 0.001, 0.454], ["Si", 0.1669, 0.1668, 0.4535], ["Si", 0.333, 0.4997, 0.4537], ["Si", 0.4979, 0.8336, 0.4527], ["Si", 0.4996, 0.3337, 0.4543], ["Si", 0.6662, 0.6643, 0.4528], ["Si", 0.835, 0.0024, 0.4526], ["Si", 0.6664, 0.1676, 0.4544], ["Si", 0.833, 0.5006, 0.4537], ["Si", 0.0004, 0.8332, 0.4535], ["Si", 0.9986, 0.3331, 0.4538], ["C", 0.1667, 0.5, 0.4421], ["C", 0.3333, 0.8333, 0.4421], ["C", 0.1667, 1.0, 0.4421], ["C", 0.3333, 0.3333, 0.4421], ["C", 0.5, 0.6667, 0.4421], ["C", 0.5, 0.1667, 0.4421], ["C", 0.6667, 0.5, 0.4421], ["C", 0.8333, 0.8333, 0.4421], ["C", 0.6667, 1.0, 0.4421], ["C", 0.8333, 0.3333, 0.4421], ["C", 0.0, 0.6667, 0.4421], ["C", 0.0, 0.1667, 0.4421], ["Si", 0.1667, 0.5, 0.4076], ["Si", 0.3333, 0.8333, 0.4076], ["Si", 0.1667, 1.0, 0.4076], ["Si", 0.3333, 0.3333, 0.4076], ["Si", 0.5, 0.6667, 0.4076], ["Si", 0.5, 0.1667, 0.4076], ["Si", 0.6667, 0.5, 0.4076], ["Si", 0.8333, 0.8333, 0.4076], ["Si", 0.6667, 1.0, 0.4076], ["Si", 0.8333, 0.3333, 0.4076], ["Si", 0.0, 0.6667, 0.4076], ["Si", 0.0, 0.1667, 0.4076], ["C", 0.1667, 0.6667, 0.3961], ["C", 0.3333, 0.0, 0.3961], ["C", 0.1667, 0.1667, 0.3961], ["C", 0.3333, 0.5, 0.3961], ["C", 0.5, 0.8333, 0.3961], ["C", 0.5, 0.3333, 0.3961], ["C", 0.6667, 0.6667, 0.3961], ["C", 0.8333, 0.0, 0.3961], ["C", 0.6667, 0.1667, 0.3961], ["C", 0.8333, 0.5, 0.3961], ["C", 0.0, 0.8333, 0.3961], ["C", 0.0, 0.3333, 0.3961], ["Si", 0.1667, 0.6667, 0.3617], ["Si", 0.3333, 0.0, 0.3617], ["Si", 0.1667, 0.1667, 0.3617], ["Si", 0.3333, 0.5, 0.3617], ["Si", 0.5, 0.8333, 0.3617], ["Si", 0.5, 0.3333, 0.3617], ["Si", 0.6667, 0.6667, 0.3617], ["Si", 0.8333, 0.0, 0.3617], ["Si", 0.6667, 0.1667, 0.3617], ["Si", 0.8333, 0.5, 0.3617], ["Si", 0.0, 0.8333, 0.3617], ["Si", 0.0, 0.3333, 0.3617], ["C", 1.0, 0.5, 0.3503], ["C", 0.1667, 0.8333, 0.3503], ["C", 0.0, 0.0, 0.3503], ["C", 0.1667, 0.3333, 0.3503], ["C", 0.3333, 0.6667, 0.3503], ["C", 0.3333, 0.1667, 0.3503], ["C", 0.5, 0.5, 0.3503], ["C", 0.6667, 0.8333, 0.3503], ["C", 0.5, 1.0, 0.3503], ["C", 0.6667, 0.3333, 0.3503], ["C", 0.8333, 0.6667, 0.3503], ["C", 0.8333, 0.1667, 0.3503], ["Si", 1.0, 0.5, 0.3158], ["Si", 0.1667, 0.8333, 0.3158], ["Si", 0.0, 0.0, 0.3158], ["Si", 0.1667, 0.3333, 0.3158], ["Si", 0.3333, 0.6667, 0.3158], ["Si", 0.3333, 0.1667, 0.3158], ["Si", 0.5, 0.5, 0.3158], ["Si", 0.6667, 0.8333, 0.3158], ["Si", 0.5, 1.0, 0.3158], ["Si", 0.6667, 0.3333, 0.3158], ["Si", 0.8333, 0.6667, 0.3158], ["Si", 0.8333, 0.1667, 0.3158], ["C", 0.1667, 0.6667, 0.3043], ["C", 0.3333, 0.0, 0.3043], ["C", 0.1667, 0.1667, 0.3043], ["C", 0.3333, 0.5, 0.3043], ["C", 0.5, 0.8333, 0.3043], ["C", 0.5, 0.3333, 0.3043], ["C", 0.6667, 0.6667, 0.3043], ["C", 0.8333, 0.0, 0.3043], ["C", 0.6667, 0.1667, 0.3043], ["C", 0.8333, 0.5, 0.3043], ["C", 0.0, 0.8333, 0.3043], ["C", 0.0, 0.3333, 0.3043], ["H", 0.1667, 0.6667, 0.2848], ["H", 0.3333, 0.0, 0.2848], ["H", 0.1667, 0.1667, 0.2848], ["H", 0.3333, 0.5, 0.2848], ["H", 0.5, 0.8333, 0.2848], ["H", 0.5, 0.3333, 0.2848], ["H", 0.6667, 0.6667, 0.2848], ["H", 0.8333, 0.0, 0.2848], ["H", 0.6667, 0.1667, 0.2848], ["H", 0.8333, 0.5, 0.2848], ["H", 0.0, 0.8333, 0.2848], ["H", 0.0, 0.3333, 0.2848], ["Si", 0.9985, 0.4988, 0.998], ["Si", 0.1695, 0.8351, 0.0097], ["Si", 0.0011, 0.0018, 0.9995], ["Si", 0.1655, 0.3296, 0.9991], ["Si", 0.3378, 0.6703, 0.9981], ["Si", 0.3291, 0.163, 0.9979], ["Si", 0.5035, 0.4997, 0.9986], ["Si", 0.668, 0.8336, 0.9988], ["Si", 0.5008, 0.9996, 0.9998], ["Si", 0.6692, 0.335, 0.9982], ["Si", 0.836, 0.668, 0.0005], ["Si", 0.8339, 0.1667, 0.9984], ["C", 0.1677, 0.6653, 0.0107], ["C", 0.3365, 0.0023, 0.0123], ["C", 0.1668, 0.1651, 0.0115], ["C", 0.3345, 0.5012, 0.0099], ["C", 0.5016, 0.8334, 0.0112], ["C", 0.4995, 0.3306, 0.0101], ["C", 0.6687, 0.6678, 0.0113], ["C", 0.8336, 0.0003, 0.0109], ["C", 0.6677, 0.1678, 0.0105], ["C", 0.8348, 0.5006, 0.0111], ["C", 0.0015, 0.8353, 0.0121], ["C", 0.0001, 0.3344, 0.0107], ["Si", 0.1668, 0.6644, 0.0463], ["Si", 0.3353, 0.0022, 0.0468], ["Si", 0.1669, 0.1671, 0.0455], ["Si", 0.3341, 0.5003, 0.0449], ["Si", 0.501, 0.8331, 0.0455], ["Si", 0.4998, 0.333, 0.0449], ["Si", 0.6663, 0.6664, 0.0456], ["Si", 0.8333, 0.0007, 0.0454], ["Si", 0.6675, 0.1672, 0.0452], ["Si", 0.8327, 0.4989, 0.0455], ["Si", 0.9989, 0.834, 0.0469], ["Si", 0.9993, 0.333, 0.0452], ["C", 0.1667, 0.5, 0.0572], ["C", 0.3333, 0.8333, 0.0572], ["C", 0.1667, 1.0, 0.0572], ["C", 0.3333, 0.3333, 0.0572], ["C", 0.5, 0.6667, 0.0572], ["C", 0.5, 0.1667, 0.0572], ["C", 0.6667, 0.5, 0.0572], ["C", 0.8333, 0.8333, 0.0572], ["C", 0.6667, 1.0, 0.0572], ["C", 0.8333, 0.3333, 0.0572], ["C", 0.0, 0.6667, 0.0572], ["C", 0.0, 0.1667, 0.0572], ["Si", 0.1667, 0.5, 0.0918], ["Si", 0.3333, 0.8333, 0.0918], ["Si", 0.1667, 1.0, 0.0918], ["Si", 0.3333, 0.3333, 0.0918], ["Si", 0.5, 0.6667, 0.0918], ["Si", 0.5, 0.1667, 0.0918], ["Si", 0.6667, 0.5, 0.0918], ["Si", 0.8333, 0.8333, 0.0918], ["Si", 0.6667, 1.0, 0.0918], ["Si", 0.8333, 0.3333, 0.0918], ["Si", 0.0, 0.6667, 0.0918], ["Si", 0.0, 0.1667, 0.0918], ["C", 0.1667, 0.6667, 0.1032], ["C", 0.3333, 0.0, 0.1032], ["C", 0.1667, 0.1667, 0.1032], ["C", 0.3333, 0.5, 0.1032], ["C", 0.5, 0.8333, 0.1032], ["C", 0.5, 0.3333, 0.1032], ["C", 0.6667, 0.6667, 0.1032], ["C", 0.8333, 0.0, 0.1032], ["C", 0.6667, 0.1667, 0.1032], ["C", 0.8333, 0.5, 0.1032], ["C", 0.0, 0.8333, 0.1032], ["C", 0.0, 0.3333, 0.1032], ["Si", 0.1667, 0.6667, 0.1376], ["Si", 0.3333, 0.0, 0.1376], ["Si", 0.1667, 0.1667, 0.1376], ["Si", 0.3333, 0.5, 0.1376], ["Si", 0.5, 0.8333, 0.1376], ["Si", 0.5, 0.3333, 0.1376], ["Si", 0.6667, 0.6667, 0.1376], ["Si", 0.8333, 0.0, 0.1376], ["Si", 0.6667, 0.1667, 0.1376], ["Si", 0.8333, 0.5, 0.1376], ["Si", 0.0, 0.8333, 0.1376], ["Si", 0.0, 0.3333, 0.1376], ["C", 1.0, 0.5, 0.149], ["C", 0.1667, 0.8333, 0.149], ["C", 0.0, 0.0, 0.149], ["C", 0.1667, 0.3333, 0.149], ["C", 0.3333, 0.6667, 0.149], ["C", 0.3333, 0.1667, 0.149], ["C", 0.5, 0.5, 0.149], ["C", 0.6667, 0.8333, 0.149], ["C", 0.5, 1.0, 0.149], ["C", 0.6667, 0.3333, 0.149], ["C", 0.8333, 0.6667, 0.149], ["C", 0.8333, 0.1667, 0.149], ["Si", 1.0, 0.5, 0.1835], ["Si", 0.1667, 0.8333, 0.1835], ["Si", 0.0, 0.0, 0.1835], ["Si", 0.1667, 0.3333, 0.1835], ["Si", 0.3333, 0.6667, 0.1835], ["Si", 0.3333, 0.1667, 0.1835], ["Si", 0.5, 0.5, 0.1835], ["Si", 0.6667, 0.8333, 0.1835], ["Si", 0.5, 1.0, 0.1835], ["Si", 0.6667, 0.3333, 0.1835], ["Si", 0.8333, 0.6667, 0.1835], ["Si", 0.8333, 0.1667, 0.1835], ["C", 0.1667, 0.6667, 0.195], ["C", 0.3333, 0.0, 0.195], ["C", 0.1667, 0.1667, 0.195], ["C", 0.3333, 0.5, 0.195], ["C", 0.5, 0.8333, 0.195], ["C", 0.5, 0.3333, 0.195], ["C", 0.6667, 0.6667, 0.195], ["C", 0.8333, 0.0, 0.195], ["C", 0.6667, 0.1667, 0.195], ["C", 0.8333, 0.5, 0.195], ["C", 0.0, 0.8333, 0.195], ["C", 0.0, 0.3333, 0.195], ["H", 0.1667, 0.6667, 0.2145], ["H", 0.3333, 0.0, 0.2145], ["H", 0.1667, 0.1667, 0.2145], ["H", 0.3333, 0.5, 0.2145], ["H", 0.5, 0.8333, 0.2145], ["H", 0.5, 0.3333, 0.2145], ["H", 0.6667, 0.6667, 0.2145], ["H", 0.8333, 0.0, 0.2145], ["H", 0.6667, 0.1667, 0.2145], ["H", 0.8333, 0.5, 0.2145], ["H", 0.0, 0.8333, 0.2145], ["H", 0.0, 0.3333, 0.2145], ["Ba", 0.3757, 0.4695, 0.5758], ["O", 0.3341, 0.6682, 0.5294], ["Ba", 0.4382, 0.4217, 0.6481], ["O", 0.4242, 0.3384, 0.9136], ["O", 0.2894, 0.5766, 0.6468], ["Ba", 0.1772, 0.1489, 0.9009], ["Ba", 0.6071, 0.6549, 0.7168], ["O", 0.3392, 0.686, 0.9684], ["O", 0.5063, 0.5258, 0.531], ["O", 0.5632, 0.4208, 0.6989], ["Ba", 0.5063, 0.181, 0.5589], ["Ba", 0.1593, 0.0465, 0.6056], ["Mg", 0.7864, 0.3432, 0.6344], ["O", 0.1571, 0.3109, 0.97], ["Ba", 0.1382, 0.7925, 0.9528], ["Ba", 0.1492, 0.6915, 0.6329], ["O", 0.8327, 0.6861, 0.5298], ["Mg", 0.3704, 0.263, 0.7026], ["O", 0.3833, 0.9957, 0.6032], ["O", 0.5779, 0.7621, 0.5848], ["O", 0.0255, 0.3003, 0.9256], ["Ba", 0.1255, 0.4293, 0.6805], ["Ba", 0.4971, 0.1601, 0.9369], ["Ba", 0.2774, 0.8023, 0.5662], ["O", 0.5827, 0.2786, 0.6464], ["O", 0.679, 0.3495, 0.5301], ["Ba", 0.519, 0.8322, 0.8241], ["O", 0.9905, 0.9869, 0.9701], ["Mg", 0.4538, 0.7185, 0.667], ["O", 0.7116, 0.2282, 0.6023], ["Ba", 0.2781, 0.4549, 0.8458], ["O", 0.8561, 0.2841, 0.6635], ["Ba", 0.9234, 0.2394, 0.574], ["Ba", 0.1778, 0.8113, 0.8085], ["O", 0.2677, 0.6769, 0.8471], ["O", 0.0147, 0.8034, 0.5784], ["O", 0.6868, 0.3491, 0.9682], ["O", 0.1234, 0.5206, 0.5751], ["O", 0.496, 0.9828, 0.5307], ["Mg", 0.0043, 0.8439, 0.5447], ["Mg", 0.1566, 0.5042, 0.5414], ["Mg", 0.6929, 0.5247, 0.9531], ["O", 0.6236, 0.6953, 0.6553], ["Ba", 0.5728, 0.9387, 0.6172], ["O", 0.3194, 0.1678, 0.5296], ["O", 0.1202, 0.8381, 0.9107], ["Mg", 0.512, 0.8542, 0.9522], ["Mg", 0.1527, 0.1709, 0.5427], ["O", 0.1012, 0.7125, 0.679], ["Ba", 0.1624, 0.0182, 0.7567], ["O", 0.2306, 0.2571, 0.6801], ["O", 0.4307, 0.9914, 0.821], ["O", 0.3957, 0.6607, 0.7013], ["Mg", 0.8234, 0.8291, 0.9501], ["Ba", 0.6425, 0.8166, 0.5439], ["Mg", 0.6933, 0.7307, 0.8598], ["Ba", 0.8197, 0.5882, 0.6753], ["O", 0.8256, 0.1453, 0.5309], ["Ba", 0.7789, 0.718, 0.6148], ["O", 0.0668, 0.2588, 0.8683], ["O", 0.0022, 0.5095, 0.9684], ["O", 0.2535, 0.0757, 0.8618], ["O", 0.1296, 0.1986, 0.576], ["O", 0.8386, 0.1697, 0.9685], ["O", 0.9604, 0.9309, 0.638], ["Ba", 0.404, 0.1949, 0.8269], ["Mg", 0.5208, 0.205, 0.6141], ["Mg", 0.994, 0.1492, 0.9507], ["O", 0.9928, 0.9981, 0.5286], ["O", 0.8562, 0.831, 0.6997], ["O", 0.3204, 0.0717, 0.7133], ["Ba", 0.0023, 0.4253, 0.8919], ["O", 0.3157, 0.1328, 0.9693], ["O", 0.8784, 0.7733, 0.8704], ["O", 0.5379, 0.5446, 0.852], ["O", 0.1604, 0.8355, 0.529], ["O", 0.1951, 0.8236, 0.7624], ["O", 0.4859, 0.9916, 0.9707], ["O", 0.4995, 0.9073, 0.9185], ["Ba", 0.3252, 0.4783, 0.9393], ["O", 0.7051, 0.9135, 0.8544], ["O", 0.7671, 0.3196, 0.9152], ["O", 0.1651, 0.0426, 0.8031], ["Ba", 0.8597, 0.5263, 0.5647], ["O", 0.9924, 0.5014, 0.5283], ["Ba", 0.804, 0.9736, 0.6683], ["Ba", 0.3068, 0.8777, 0.879], ["Ba", 0.6004, 0.1668, 0.6834], ["Mg", 0.8725, 0.3374, 0.9476], ["O", 0.519, 0.5039, 0.9692], ["Ba", 0.6461, 0.4593, 0.8911], ["Mg", 0.9223, 0.8031, 0.9048], ["O", 0.6651, 0.8331, 0.9688], ["O", 0.4484, 0.3216, 0.5995], ["O", 0.877, 0.5535, 0.6297], ["O", 0.8508, 0.6847, 0.9711], ["O", 0.912, 0.9698, 0.9225], ["O", 0.5371, 0.9279, 0.663], ["Ba", 0.7498, 0.0395, 0.8994], ["Ba", 0.2736, 0.7988, 0.717], ["O", 0.1652, 0.3412, 0.5285], ["Ba", 0.0013, 0.0188, 0.8445], ["Ba", 0.1067, 0.9647, 0.6798], ["O", 0.7623, 0.6541, 0.9248]]}, "structure_after_r2scan": {"lattice_angstrom": [[9.228, 5.328, 0.0], [-9.228, 5.328, 0.0], [0.0, 0.0, 54.882]], "sites_fractional": [["Si", 0.998, 0.5005, 0.4996], ["Si", 0.1675, 0.8341, 0.4995], ["Si", 0.9992, 0.9988, 0.499], ["Si", 0.1647, 0.3342, 0.4988], ["Si", 0.3335, 0.666, 0.4996], ["Si", 0.3345, 0.167, 0.4999], ["Si", 0.4967, 0.4996, 0.502], ["Si", 0.6673, 0.8341, 0.4902], ["Si", 0.5, 0.9995, 0.5011], ["Si", 0.6689, 0.337, 0.5007], ["Si", 0.8342, 0.6691, 0.5], ["Si", 0.8295, 0.1657, 0.5018], ["C", 0.1674, 0.6672, 0.4881], ["C", 0.3348, 0.0005, 0.4884], ["C", 0.166, 0.1668, 0.4882], ["C", 0.3331, 0.5, 0.4881], ["C", 0.4991, 0.8335, 0.4877], ["C", 0.5006, 0.3356, 0.4891], ["C", 0.6652, 0.6648, 0.4881], ["C", 0.8345, 0.0024, 0.4877], ["C", 0.6656, 0.167, 0.4891], ["C", 0.8334, 0.5029, 0.4883], ["C", 0.9998, 0.8337, 0.4878], ["C", 0.9964, 0.3318, 0.4884], ["Si", 0.1664, 0.6661, 0.4538], ["Si", 0.3341, 0.0008, 0.454], ["Si", 0.167, 0.1666, 0.4537], ["Si", 0.3329, 0.4993, 0.4538], ["Si", 0.4983, 0.8334, 0.4527], ["Si", 0.4997, 0.3335, 0.4543], ["Si", 0.6661, 0.6645, 0.4529], ["Si", 0.8348, 0.002, 0.4527], ["Si", 0.6664, 0.1674, 0.4544], ["Si", 0.8337, 0.5006, 0.4539], ["Si", 0.0005, 0.8331, 0.4536], ["Si", 0.9986, 0.3331, 0.454], ["C", 0.1667, 0.5, 0.4421], ["C", 0.3333, 0.8333, 0.4421], ["C", 0.1667, 1.0, 0.4421], ["C", 0.3333, 0.3333, 0.4421], ["C", 0.5, 0.6667, 0.4421], ["C", 0.5, 0.1667, 0.4421], ["C", 0.6667, 0.5, 0.4421], ["C", 0.8333, 0.8333, 0.4421], ["C", 0.6667, 1.0, 0.4421], ["C", 0.8333, 0.3333, 0.4421], ["C", 0.0, 0.6667, 0.4421], ["C", 0.0, 0.1667, 0.4421], ["Si", 0.1667, 0.5, 0.4076], ["Si", 0.3333, 0.8333, 0.4076], ["Si", 0.1667, 1.0, 0.4076], ["Si", 0.3333, 0.3333, 0.4076], ["Si", 0.5, 0.6667, 0.4076], ["Si", 0.5, 0.1667, 0.4076], ["Si", 0.6667, 0.5, 0.4076], ["Si", 0.8333, 0.8333, 0.4076], ["Si", 0.6667, 1.0, 0.4076], ["Si", 0.8333, 0.3333, 0.4076], ["Si", 0.0, 0.6667, 0.4076], ["Si", 0.0, 0.1667, 0.4076], ["C", 0.1667, 0.6667, 0.3961], ["C", 0.3333, 0.0, 0.3961], ["C", 0.1667, 0.1667, 0.3961], ["C", 0.3333, 0.5, 0.3961], ["C", 0.5, 0.8333, 0.3961], ["C", 0.5, 0.3333, 0.3961], ["C", 0.6667, 0.6667, 0.3961], ["C", 0.8333, 0.0, 0.3961], ["C", 0.6667, 0.1667, 0.3961], ["C", 0.8333, 0.5, 0.3961], ["C", 0.0, 0.8333, 0.3961], ["C", 0.0, 0.3333, 0.3961], ["Si", 0.1667, 0.6667, 0.3617], ["Si", 0.3333, 0.0, 0.3617], ["Si", 0.1667, 0.1667, 0.3617], ["Si", 0.3333, 0.5, 0.3617], ["Si", 0.5, 0.8333, 0.3617], ["Si", 0.5, 0.3333, 0.3617], ["Si", 0.6667, 0.6667, 0.3617], ["Si", 0.8333, 0.0, 0.3617], ["Si", 0.6667, 0.1667, 0.3617], ["Si", 0.8333, 0.5, 0.3617], ["Si", 0.0, 0.8333, 0.3617], ["Si", 0.0, 0.3333, 0.3617], ["C", 1.0, 0.5, 0.3503], ["C", 0.1667, 0.8333, 0.3503], ["C", 0.0, 0.0, 0.3503], ["C", 0.1667, 0.3333, 0.3503], ["C", 0.3333, 0.6667, 0.3503], ["C", 0.3333, 0.1667, 0.3503], ["C", 0.5, 0.5, 0.3503], ["C", 0.6667, 0.8333, 0.3503], ["C", 0.5, 1.0, 0.3503], ["C", 0.6667, 0.3333, 0.3503], ["C", 0.8333, 0.6667, 0.3503], ["C", 0.8333, 0.1667, 0.3503], ["Si", 1.0, 0.5, 0.3158], ["Si", 0.1667, 0.8333, 0.3158], ["Si", 0.0, 0.0, 0.3158], ["Si", 0.1667, 0.3333, 0.3158], ["Si", 0.3333, 0.6667, 0.3158], ["Si", 0.3333, 0.1667, 0.3158], ["Si", 0.5, 0.5, 0.3158], ["Si", 0.6667, 0.8333, 0.3158], ["Si", 0.5, 1.0, 0.3158], ["Si", 0.6667, 0.3333, 0.3158], ["Si", 0.8333, 0.6667, 0.3158], ["Si", 0.8333, 0.1667, 0.3158], ["C", 0.1667, 0.6667, 0.3043], ["C", 0.3333, 0.0, 0.3043], ["C", 0.1667, 0.1667, 0.3043], ["C", 0.3333, 0.5, 0.3043], ["C", 0.5, 0.8333, 0.3043], ["C", 0.5, 0.3333, 0.3043], ["C", 0.6667, 0.6667, 0.3043], ["C", 0.8333, 0.0, 0.3043], ["C", 0.6667, 0.1667, 0.3043], ["C", 0.8333, 0.5, 0.3043], ["C", 0.0, 0.8333, 0.3043], ["C", 0.0, 0.3333, 0.3043], ["H", 0.1667, 0.6667, 0.2848], ["H", 0.3333, 0.0, 0.2848], ["H", 0.1667, 0.1667, 0.2848], ["H", 0.3333, 0.5, 0.2848], ["H", 0.5, 0.8333, 0.2848], ["H", 0.5, 0.3333, 0.2848], ["H", 0.6667, 0.6667, 0.2848], ["H", 0.8333, 0.0, 0.2848], ["H", 0.6667, 0.1667, 0.2848], ["H", 0.8333, 0.5, 0.2848], ["H", 0.0, 0.8333, 0.2848], ["H", 0.0, 0.3333, 0.2848], ["Si", 0.9968, 0.4968, 0.9986], ["Si", 0.169, 0.8353, 0.0086], ["Si", 0.9999, 0.0011, 0.9997], ["Si", 0.1653, 0.3297, 0.9995], ["Si", 0.3356, 0.6684, 0.9985], ["Si", 0.3283, 0.1633, 0.9984], ["Si", 0.5019, 0.4985, 0.9991], ["Si", 0.6666, 0.8327, 0.9989], ["Si", 0.5, 0.9991, 0.0001], ["Si", 0.6669, 0.3331, 0.9988], ["Si", 0.8351, 0.6669, 0.0004], ["Si", 0.8332, 0.1651, 0.9987], ["C", 0.1661, 0.6647, 0.0108], ["C", 0.3356, 0.0017, 0.0123], ["C", 0.1656, 0.1648, 0.0116], ["C", 0.3338, 0.5004, 0.0102], ["C", 0.5004, 0.8324, 0.0112], ["C", 0.4987, 0.3302, 0.0105], ["C", 0.668, 0.6672, 0.0111], ["C", 0.8324, 0.9991, 0.011], ["C", 0.6672, 0.1669, 0.0107], ["C", 0.8332, 0.4994, 0.0112], ["C", 0.0006, 0.8343, 0.012], ["C", 0.9993, 0.3331, 0.0109], ["Si", 0.1665, 0.6649, 0.0463], ["Si", 0.3347, 0.0016, 0.0468], ["Si", 0.1665, 0.1668, 0.0455], ["Si", 0.334, 0.5002, 0.045], ["Si", 0.5008, 0.8328, 0.0455], ["Si", 0.4995, 0.3327, 0.0451], ["Si", 0.6663, 0.6664, 0.0455], ["Si", 0.833, 0.0005, 0.0454], ["Si", 0.6673, 0.1669, 0.0453], ["Si", 0.8324, 0.4988, 0.0455], ["Si", 0.9991, 0.8338, 0.0468], ["Si", 0.9991, 0.3327, 0.0453], ["C", 0.1667, 0.5, 0.0572], ["C", 0.3333, 0.8333, 0.0572], ["C", 0.1667, 1.0, 0.0572], ["C", 0.3333, 0.3333, 0.0572], ["C", 0.5, 0.6667, 0.0572], ["C", 0.5, 0.1667, 0.0572], ["C", 0.6667, 0.5, 0.0572], ["C", 0.8333, 0.8333, 0.0572], ["C", 0.6667, 1.0, 0.0572], ["C", 0.8333, 0.3333, 0.0572], ["C", 0.0, 0.6667, 0.0572], ["C", 0.0, 0.1667, 0.0572], ["Si", 0.1667, 0.5, 0.0918], ["Si", 0.3333, 0.8333, 0.0918], ["Si", 0.1667, 1.0, 0.0918], ["Si", 0.3333, 0.3333, 0.0918], ["Si", 0.5, 0.6667, 0.0918], ["Si", 0.5, 0.1667, 0.0918], ["Si", 0.6667, 0.5, 0.0918], ["Si", 0.8333, 0.8333, 0.0918], ["Si", 0.6667, 1.0, 0.0918], ["Si", 0.8333, 0.3333, 0.0918], ["Si", 0.0, 0.6667, 0.0918], ["Si", 0.0, 0.1667, 0.0918], ["C", 0.1667, 0.6667, 0.1032], ["C", 0.3333, 0.0, 0.1032], ["C", 0.1667, 0.1667, 0.1032], ["C", 0.3333, 0.5, 0.1032], ["C", 0.5, 0.8333, 0.1032], ["C", 0.5, 0.3333, 0.1032], ["C", 0.6667, 0.6667, 0.1032], ["C", 0.8333, 0.0, 0.1032], ["C", 0.6667, 0.1667, 0.1032], ["C", 0.8333, 0.5, 0.1032], ["C", 0.0, 0.8333, 0.1032], ["C", 0.0, 0.3333, 0.1032], ["Si", 0.1667, 0.6667, 0.1376], ["Si", 0.3333, 0.0, 0.1376], ["Si", 0.1667, 0.1667, 0.1376], ["Si", 0.3333, 0.5, 0.1376], ["Si", 0.5, 0.8333, 0.1376], ["Si", 0.5, 0.3333, 0.1376], ["Si", 0.6667, 0.6667, 0.1376], ["Si", 0.8333, 0.0, 0.1376], ["Si", 0.6667, 0.1667, 0.1376], ["Si", 0.8333, 0.5, 0.1376], ["Si", 0.0, 0.8333, 0.1376], ["Si", 0.0, 0.3333, 0.1376], ["C", 1.0, 0.5, 0.149], ["C", 0.1667, 0.8333, 0.149], ["C", 0.0, 0.0, 0.149], ["C", 0.1667, 0.3333, 0.149], ["C", 0.3333, 0.6667, 0.149], ["C", 0.3333, 0.1667, 0.149], ["C", 0.5, 0.5, 0.149], ["C", 0.6667, 0.8333, 0.149], ["C", 0.5, 1.0, 0.149], ["C", 0.6667, 0.3333, 0.149], ["C", 0.8333, 0.6667, 0.149], ["C", 0.8333, 0.1667, 0.149], ["Si", 1.0, 0.5, 0.1835], ["Si", 0.1667, 0.8333, 0.1835], ["Si", 0.0, 0.0, 0.1835], ["Si", 0.1667, 0.3333, 0.1835], ["Si", 0.3333, 0.6667, 0.1835], ["Si", 0.3333, 0.1667, 0.1835], ["Si", 0.5, 0.5, 0.1835], ["Si", 0.6667, 0.8333, 0.1835], ["Si", 0.5, 1.0, 0.1835], ["Si", 0.6667, 0.3333, 0.1835], ["Si", 0.8333, 0.6667, 0.1835], ["Si", 0.8333, 0.1667, 0.1835], ["C", 0.1667, 0.6667, 0.195], ["C", 0.3333, 0.0, 0.195], ["C", 0.1667, 0.1667, 0.195], ["C", 0.3333, 0.5, 0.195], ["C", 0.5, 0.8333, 0.195], ["C", 0.5, 0.3333, 0.195], ["C", 0.6667, 0.6667, 0.195], ["C", 0.8333, 0.0, 0.195], ["C", 0.6667, 0.1667, 0.195], ["C", 0.8333, 0.5, 0.195], ["C", 0.0, 0.8333, 0.195], ["C", 0.0, 0.3333, 0.195], ["H", 0.1667, 0.6667, 0.2145], ["H", 0.3333, 0.0, 0.2145], ["H", 0.1667, 0.1667, 0.2145], ["H", 0.3333, 0.5, 0.2145], ["H", 0.5, 0.8333, 0.2145], ["H", 0.5, 0.3333, 0.2145], ["H", 0.6667, 0.6667, 0.2145], ["H", 0.8333, 0.0, 0.2145], ["H", 0.6667, 0.1667, 0.2145], ["H", 0.8333, 0.5, 0.2145], ["H", 0.0, 0.8333, 0.2145], ["H", 0.0, 0.3333, 0.2145], ["Ba", 0.3863, 0.4573, 0.5782], ["O", 0.3402, 0.6687, 0.5294], ["Ba", 0.4727, 0.3999, 0.6503], ["O", 0.405, 0.3187, 0.9125], ["O", 0.3336, 0.5622, 0.646], ["Ba", 0.1537, 0.1543, 0.8976], ["Ba", 0.647, 0.6333, 0.7117], ["O", 0.3332, 0.6814, 0.9688], ["O", 0.5059, 0.5214, 0.5312], ["O", 0.5902, 0.381, 0.7], ["Ba", 0.5138, 0.1733, 0.5581], ["Ba", 0.1758, 0.0382, 0.6054], ["Mg", 0.8006, 0.3165, 0.6348], ["O", 0.1582, 0.3146, 0.9704], ["Ba", 0.1306, 0.7679, 0.9515], ["Ba", 0.1696, 0.6481, 0.6288], ["O", 0.8322, 0.6845, 0.5298], ["Mg", 0.3924, 0.2346, 0.704], ["O", 0.3934, 0.9723, 0.6036], ["O", 0.608, 0.7388, 0.5869], ["O", 0.0352, 0.2878, 0.9237], ["Ba", 0.164, 0.419, 0.6808], ["Ba", 0.4832, 0.1531, 0.9373], ["Ba", 0.2788, 0.7999, 0.565], ["O", 0.5952, 0.2401, 0.6468], ["O", 0.6807, 0.3486, 0.5301], ["Ba", 0.5031, 0.8366, 0.8231], ["O", 0.9877, 0.9865, 0.9703], ["Mg", 0.4873, 0.7014, 0.6683], ["O", 0.729, 0.1996, 0.6035], ["Ba", 0.252, 0.449, 0.8423], ["O", 0.8829, 0.2945, 0.6666], ["Ba", 0.9357, 0.236, 0.5723], ["Ba", 0.1442, 0.7741, 0.8031], ["O", 0.2525, 0.6802, 0.8413], ["O", 0.0168, 0.7945, 0.5784], ["O", 0.6818, 0.3448, 0.9686], ["O", 0.15, 0.5211, 0.5768], ["O", 0.4946, 0.978, 0.5304], ["Mg", 0.0041, 0.8421, 0.5448], ["Mg", 0.1695, 0.5038, 0.5423], ["Mg", 0.6872, 0.5208, 0.9535], ["O", 0.662, 0.6696, 0.6642], ["Ba", 0.5908, 0.9181, 0.6172], ["O", 0.3271, 0.1658, 0.5297], ["O", 0.0727, 0.7425, 0.9079], ["Mg", 0.5042, 0.8489, 0.953], ["Mg", 0.1614, 0.169, 0.5423], ["O", 0.1355, 0.683, 0.6774], ["Ba", 0.1012, 0.9501, 0.7476], ["O", 0.2618, 0.237, 0.6802], ["O", 0.3997, 0.9755, 0.8102], ["O", 0.4171, 0.6332, 0.7021], ["Mg", 0.8217, 0.8271, 0.9505], ["Ba", 0.643, 0.7994, 0.5446], ["Mg", 0.6523, 0.7341, 0.8648], ["Ba", 0.8634, 0.5445, 0.6764], ["O", 0.823, 0.1438, 0.5309], ["Ba", 0.8032, 0.7032, 0.6168], ["O", 0.0514, 0.2574, 0.8652], ["O", 0.9976, 0.5041, 0.9689], ["O", 0.2171, 0.0391, 0.8586], ["O", 0.143, 0.1922, 0.5762], ["O", 0.8386, 0.168, 0.9688], ["O", 0.9815, 0.9223, 0.6383], ["Ba", 0.3406, 0.1512, 0.8203], ["Mg", 0.5351, 0.179, 0.6138], ["Mg", 0.0003, 0.1537, 0.9517], ["O", 0.9948, 0.9982, 0.5291], ["O", 0.9263, 0.8533, 0.7064], ["O", 0.3303, 0.0388, 0.7137], ["Ba", 0.9937, 0.4294, 0.8947], ["O", 0.3157, 0.1372, 0.9697], ["O", 0.8402, 0.7642, 0.8707], ["O", 0.4991, 0.5476, 0.8568], ["O", 0.1593, 0.8342, 0.529], ["O", 0.1468, 0.7613, 0.7564], ["O", 0.4863, 0.9922, 0.9709], ["O", 0.4812, 0.8979, 0.9194], ["Ba", 0.3279, 0.4741, 0.9395], ["O", 0.6684, 0.9169, 0.8576], ["O", 0.7595, 0.3097, 0.9167], ["O", 0.104, 0.989, 0.7996], ["Ba", 0.8568, 0.5214, 0.5629], ["O", 0.0026, 0.5013, 0.5293], ["Ba", 0.8444, 0.965, 0.6712], ["Ba", 0.2795, 0.8545, 0.8781], ["Ba", 0.6219, 0.1412, 0.6847], ["Mg", 0.8496, 0.3316, 0.9504], ["O", 0.5155, 0.5, 0.9697], ["Ba", 0.6249, 0.4521, 0.8901], ["Mg", 0.9033, 0.7779, 0.9043], ["O", 0.6623, 0.8316, 0.9688], ["O", 0.4668, 0.302, 0.5999], ["O", 0.8936, 0.5281, 0.6301], ["O", 0.8492, 0.681, 0.9707], ["O", 0.9162, 0.9549, 0.9214], ["O", 0.5851, 0.9108, 0.6633], ["Ba", 0.7402, 0.037, 0.9023], ["Ba", 0.2882, 0.7709, 0.7184], ["O", 0.1643, 0.3359, 0.5289], ["Ba", 0.9667, 0.9917, 0.8433], ["Ba", 0.1455, 0.9412, 0.6772], ["O", 0.734, 0.6411, 0.9245]]}, "definitions": "The barrier for holes is the channel's valence edge less the insulator's, and that for electrons is the insulator's conduction edge less the channel's. By our own rule, the glass's valence edge passes over one filled level for every 20 anions, which in oxides usually puts it 0.2 to 0.7 eV under the highest, and with nitrogen can put it further. Its conduction edge passes over up to as many empty levels that are spread over fewer than ten atoms.", "run_times": ["r²SCAN and HSE06 on the channel's crystal (8 atoms): 8 s on 16 vCPUs (Intel Xeon).", "melt, quench and vibrations of the glass with PET-MAD, 6 runs (100 atoms): 1,374 to 1,744 s each on 4 vCPUs (AMD EPYC).", "r²SCAN relaxation of the glass in the DFT code, 6 runs (100 atoms): 311 to 1,390 s each on 16 vCPUs (AMD EPYC, Intel Xeon).", "levels of the glass in the DFT code, once with HSE06 and twice with dielectric-dependent PBE0, 6 runs (100 atoms): 330 to 751 s each on 16 vCPUs (AMD EPYC, Intel Xeon).", "melt and quench of the insulator on the channel with PET-MAD, 10 runs (272 atoms): 622 to 1,940 s each on 16 vCPUs (AMD EPYC, Intel Xeon).", "r²SCAN relaxation of the stack in the DFT code, 10 runs (368 atoms): 231 to 931 s each on 16 vCPUs (AMD EPYC, Intel Xeon)."]}